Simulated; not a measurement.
{"formula": "Bi2MoO6", "space_group": "Cmce", "property": "Bader charges", "method": {"name": "r²SCAN, with Bader's analysis of the density", "program": "our DFT code", "known_error": "In our tests on over 100 crystals, our DFT code's and VASP's mean charges of an element differed by 0.01 e in the median, and by about 0.3 e at most, in perchlorates, where our DFT code's match a calculation with all the electrons."}, "notes": ["Sites are numbered by element in the order of the structure's list, and are given only where an element's atoms differ by 0.05 e or more.", "A Bader charge is not an oxidation state: in a salt it's usually smaller, and in an alloy it also counts how the atoms share the space.", "Our own script averages the atoms' charges, and gives any maximum of the density on a bond between two like atoms of a non-metal or metalloid to those atoms.", "The values leave out spin–orbit coupling.", "The remaining notes are on the crystal's structure and ground state.", "A real form can lie above another if it is made at high pressure or temperature. DFT can also misrank two forms, as r²SCAN puts rutile above anatase, and hcp Co above bcc.", "The ground state's two gaps alone don't show whether spin–orbit coupling has inverted the bands."], "caution": "The crystal's structure or ground state is in some doubt; see the notes after the results.", "values": {"mean_charges_e": {"Bi": 2.01, "Mo": 2.9, "O": -1.15}, "charges_of_unlike_sites_e": {"O1": -1.23, "O2": -1.1, "O3": -1.13}, "mean_basin_volumes_Å3": {"Bi": 18.0, "Mo": 8.4, "O": 12.6}}, "structure": {"cell": {"a": 5.374, "b": 16.633, "c": 5.387}, "sites": [["Bi", "8f", 0, 0.1726, 0.4769], ["Mo", "4a", 0, 0, 0], ["O", "8e", 0.25, 0.2499, 0.25], ["O", "8e", 0.25, 0.4813, 0.25], ["O", "8f", 0, 0.1099, 0.0767]], "relaxed_in": "r²SCAN", "starting_structure": "a calculated one from the Materials Project"}, "ground_state": {"method": "r²SCAN", "program": "our DFT code", "energy_above_hull_meV_per_atom": 59, "magnetic_order": "none"}, "notes_on_the_results": {"notes": ["The remaining notes are on the crystal's structure and ground state.", "The crystal lies 59 meV per atom above another structure of this formula, a measured one (COD 9011351) in space group Pca2_1.", "In r²SCAN, a gap as narrow as this crystal's is often half the real one, or less."]}, "run_times": {"this_property": ["Our DFT code, r²SCAN single point with Bader charges (18 atoms, 200 k-points): 23 s on 4 vCPUs (AMD EPYC)."]}}